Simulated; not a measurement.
{"formula": "ZnSnN2", "space_group": "Pna2_1", "property": "Mössbauer parameters", "of": {"nucleus": "119Sn"}, "method": {"name": "r²SCAN", "program": "dft", "known_error": "In our tests its isomer shifts missed 27 measured ones by 0.12 mm/s on average, and its splittings were typically a quarter off, and too large for tin(II)."}, "notes": ["The parameters are for atoms at rest. Velocities are for the γ ray of 23.87 keV. The splitting has the sign of eQVzz, for the excited level's tabulated quadrupole moment Q of −132 mb (Stone, IAEA, INDC(NDS)-0833, 2021).", "The isomer shift is against CaSnO₃ or SnO₂, from the density at the nucleus by a straight line that is fitted to the measured shifts of 27 sites. How well it ranks similar crystals hasn't been tested.", "Spin–orbit coupling is left out, which can move the gradients at and beside Sn. In our tests it moved some heavy elements' by next to nothing, and Bi's in Bi₂Se₃ by over half."], "values": {"sites": {"Sn": {"isomer_shift_mm_per_s": 0.97, "quadrupole_splitting_mm_per_s": 0.2, "Vzz_1e21_V_per_m2": -2.41, "asymmetry": 0.12, "Vzz_axis": "at 12° to its shortest bond (to N)"}}}, "structure": {"cell": {"a": 5.847, "b": 6.733, "c": 5.474}, "sites": [["Zn", "4a", 0.0827, 0.125, 0], ["Sn", "4a", 0.088, 0.6249, 0.0004], ["N", "4a", 0.08, 0.1243, 0.3749], ["N", "4a", 0.0825, 0.6256, 0.3795]], "relaxed_in": "r²SCAN", "starting_structure": "a calculated one from the Materials Project"}, "ground_state": {"method": "r²SCAN", "program": "dft", "energy_above_hull_meV_per_atom": 0, "magnetic_order": "none"}, "notes_on_the_results": {"notes": ["By Löwdin's projections, Sn's valence shell holds 0.99 s and 1.76 p electrons, of which the p orbital along the axis of Vzz holds 0.59 electrons, and the two across it 0.59 each on average. These counts move charge from anions to cations, so they compare only between sites with like neighbours, and to about 0.03 electron. In our tests an imbalance of under 0.2 electron followed the gradient poorly. In a few test crystals an s electron was worth about +3.6 mm/s of shift, and a p electron −0.4.", "The remaining notes are on the crystal's structure and ground state.", "At its size, the gap in r²SCAN is typically 20 to 40% too narrow, by our tests, and can be under half the real one."]}, "run_times": {"this_property": ["r²SCAN single point with electric field gradients (16 atoms, 200 k-points): 23 s on 4 vCPUs (AMD EPYC).", "r²SCAN single point (16 atoms, 200 k-points): 30 s on 4 vCPUs (AMD EPYC).", "Together these used 3.5 vCPU-minutes."]}}